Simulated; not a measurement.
{"series": "A molecule breaks one of a surface atom's bonds (the proton's relay: none; the surface: Ge(100)-(2×1), with one Br on each dimer atom; the site: 1; the bond: to *Ge (a back bond); the atom's end groups: Br₃; the atom's bonds to the solid: 1; the earlier steps: 2 × Br₂)", "what_changes": "the etchant", "about": "These values are gathered from the members' own records, and the series may have further members that aren't given here. A pair of members is compared in the methods that have both. The methods disagree on it if two put it in opposite orders, each by more than any stated margin, and it's otherwise too close to tell if one is within that margin. Signs are counted likewise. A percentage is null where the mean size is within the margin. Agreement between methods doesn't show that they're right.", "quantities": [{"quantity": "the adsorption energy, in eV", "methods_and_checks": [{"for": ["Br₂", "H₂O"], "about": "Plane-wave PAW DFT on slabs in VASP 6.6.1, with no zero-point terms. A learned potential proposed the structures, r²SCAN+rVV10 converged them, and any other method is a single point on those. Where 17 saddles from the same search were set against experiments, mostly for small molecules on silicon and metals, r²SCAN+rVV10's energy from the gas was off by 0.38 eV on average (70% of their mean size), and too low in 16. Against seven measured activation energies of eliminations from silanes, halodisilanes and germanes in the gas, r²SCAN+rVV10 with zero-point terms was off by 0.18 eV on average (8%), and missed our mark on the changes between like reactions (0.28 eV off, or about 100% of their mean size). On those molecules ωB97M-V (7%) and CCSD(T) (5%) met our marks. The highest step of one atom's removal didn't predict the measured activation energies of eight whole etches of Si and SiO₂, and missed our mark. Three of those, all by halogens or their atoms, had a stage for which no path to a stable product was found, and the other five were off by 0.8 eV on average (about 80%). These checks, and any counts of repeated searches, are from calculations in our DFT code, another code. The quickest 26 of 28 steps that were searched afresh in both codes had the same sort of outcome, though in one a search found only a part of the path. Their r²SCAN+rVV10 barriers and other energies differed by a mean 0.018 eV (under 2%), and by at most 0.05 eV but for two reaction energies (0.13 and 0.28 eV), whose searches probably found different products. The other 2 weren't compared. RPBE has no dispersion term, so can put a state that dispersion binds, as it does a large adsorbed molecule, far too high. The methods' agreement is therefore also counted without it."}, {"for": ["HCl"], "about": "Plane-wave PAW DFT on slabs in VASP 6.6.1, with no zero-point terms. A learned potential proposed the structures, r²SCAN+rVV10 converged them, and any other method is a single point on those. Where 17 saddles from the same search were set against experiments, mostly for small molecules on silicon and metals, r²SCAN+rVV10's energy from the gas was off by 0.38 eV on average (70% of their mean size), and too low in 16. Against seven measured activation energies of eliminations from silanes, halodisilanes and germanes in the gas, r²SCAN+rVV10 with zero-point terms was off by 0.18 eV on average (8%), and missed our mark on the changes between like reactions (0.28 eV off, or about 100% of their mean size). On those molecules ωB97M-V (7%) and CCSD(T) (5%) met our marks. The highest step of one atom's removal didn't predict the measured activation energies of eight whole etches of Si and SiO₂, and missed our mark. Three of those, all by halogens or their atoms, had a stage for which no path to a stable product was found, and the other five were off by 0.8 eV on average (about 80%). These checks, and any counts of repeated searches, are from calculations in our DFT code, another code. The quickest 26 of 28 steps that were searched afresh in both codes had the same sort of outcome, though in one a search found only a part of the path. Their r²SCAN+rVV10 barriers and other energies differed by a mean 0.018 eV (under 2%), and by at most 0.05 eV but for two reaction energies (0.13 and 0.28 eV), whose searches probably found different products. The other 2 weren't compared. RPBE has no dispersion term, so can put a state that dispersion binds, as it does a large adsorbed molecule, far too high. The methods' agreement is therefore also counted without it. A value “on a cluster” is a hybrid's on the slab, corrected to the named method on a cluster that is cut from it, and so isn't independent of that hybrid's."}], "members": [{"member": "Br₂", "note": "Its own record lists a doubt. Earlier steps left its group in a pit, and the value includes the relief of any strain there. Its layer is crowded, and the value includes that strain or its relief.", "r²SCAN+rVV10": -0.43, "HSE06-D3(BJ)": -0.45, "rev-vdW-DF2": -0.47, "RPBE": 0.06}, {"member": "HCl", "note": "Its own record lists a doubt. Its path starts with one bond already parted, for which no saddle was located. Earlier steps left its group in a pit, and the value includes the relief of any strain there. Its layer is crowded, and the value includes that strain or its relief.", "r²SCAN+rVV10": -0.19, "HSE06-D3(BJ)": -0.21, "rev-vdW-DF2": -0.18, "RPBE": 0.03, "ωB97M-V on a cluster": -0.18}, {"member": "H₂O", "note": "Its own record lists a doubt. Earlier steps left its group in a pit, and the value includes the relief of any strain there. Its layer is crowded, and the value includes that strain or its relief.", "r²SCAN+rVV10": -0.24, "HSE06-D3(BJ)": -0.21, "rev-vdW-DF2": -0.22, "RPBE": 0.0}], "agreement": {"margin": 0.03, "all methods but RPBE and ωB97M-V on a cluster": {"on_each_member's_sign": {"agree": 3, "disagree": 0}, "on_each_pair's_order": {"agree": 2, "disagree": 0, "too_close_to_tell": 1}}, "all methods": {"on_each_member's_sign": {"agree": 0, "disagree": 1, "too_close_to_tell": 2}, "on_each_pair's_order": {"agree": 0, "disagree": 1, "too_close_to_tell": 2}}, "HSE06-D3(BJ) against r²SCAN+rVV10": {"on_each_member's_sign": {"agree": 3, "disagree": 0}, "on_each_pair's_order": {"agree": 2, "disagree": 0, "too_close_to_tell": 1}, "mean_difference": -0.00333, "mean_absolute_difference_as_percent_of_the_mean_size": 8.1, "mean_absolute_difference_in_changes_between_members_as_percent_of_their_mean_size": 20.8}, "rev-vdW-DF2 against r²SCAN+rVV10": {"on_each_member's_sign": {"agree": 3, "disagree": 0}, "on_each_pair's_order": {"agree": 3, "disagree": 0}, "mean_difference": -0.00333, "mean_absolute_difference_as_percent_of_the_mean_size": 8.1, "mean_absolute_difference_in_changes_between_members_as_percent_of_their_mean_size": 25.0}, "RPBE against r²SCAN+rVV10": {"on_each_member's_sign": {"agree": 0, "disagree": 1, "too_close_to_tell": 2}, "on_each_pair's_order": {"agree": 0, "disagree": 1, "too_close_to_tell": 2}, "mean_difference": 0.317, "mean_absolute_difference_as_percent_of_the_mean_size": 110.5, "mean_absolute_difference_in_changes_between_members_as_percent_of_their_mean_size": 112.5}}}, {"quantity": "the reaction energy, in eV", "methods_and_checks": [{"for": ["Br₂", "Cl₂", "H₂O"], "about": "Plane-wave PAW DFT on slabs in VASP 6.6.1, with no zero-point terms. A learned potential proposed the structures, r²SCAN+rVV10 converged them, and any other method is a single point on those. Where 17 saddles from the same search were set against experiments, mostly for small molecules on silicon and metals, r²SCAN+rVV10's energy from the gas was off by 0.38 eV on average (70% of their mean size), and too low in 16. Against seven measured activation energies of eliminations from silanes, halodisilanes and germanes in the gas, r²SCAN+rVV10 with zero-point terms was off by 0.18 eV on average (8%), and missed our mark on the changes between like reactions (0.28 eV off, or about 100% of their mean size). On those molecules ωB97M-V (7%) and CCSD(T) (5%) met our marks. The highest step of one atom's removal didn't predict the measured activation energies of eight whole etches of Si and SiO₂, and missed our mark. Three of those, all by halogens or their atoms, had a stage for which no path to a stable product was found, and the other five were off by 0.8 eV on average (about 80%). These checks, and any counts of repeated searches, are from calculations in our DFT code, another code. The quickest 26 of 28 steps that were searched afresh in both codes had the same sort of outcome, though in one a search found only a part of the path. Their r²SCAN+rVV10 barriers and other energies differed by a mean 0.018 eV (under 2%), and by at most 0.05 eV but for two reaction energies (0.13 and 0.28 eV), whose searches probably found different products. The other 2 weren't compared. RPBE has no dispersion term, so can put a state that dispersion binds, as it does a large adsorbed molecule, far too high. The methods' agreement is therefore also counted without it."}, {"for": ["HBr", "HCl"], "about": "Plane-wave PAW DFT on slabs in VASP 6.6.1, with no zero-point terms. A learned potential proposed the structures, r²SCAN+rVV10 converged them, and any other method is a single point on those. Where 17 saddles from the same search were set against experiments, mostly for small molecules on silicon and metals, r²SCAN+rVV10's energy from the gas was off by 0.38 eV on average (70% of their mean size), and too low in 16. Against seven measured activation energies of eliminations from silanes, halodisilanes and germanes in the gas, r²SCAN+rVV10 with zero-point terms was off by 0.18 eV on average (8%), and missed our mark on the changes between like reactions (0.28 eV off, or about 100% of their mean size). On those molecules ωB97M-V (7%) and CCSD(T) (5%) met our marks. The highest step of one atom's removal didn't predict the measured activation energies of eight whole etches of Si and SiO₂, and missed our mark. Three of those, all by halogens or their atoms, had a stage for which no path to a stable product was found, and the other five were off by 0.8 eV on average (about 80%). These checks, and any counts of repeated searches, are from calculations in our DFT code, another code. The quickest 26 of 28 steps that were searched afresh in both codes had the same sort of outcome, though in one a search found only a part of the path. Their r²SCAN+rVV10 barriers and other energies differed by a mean 0.018 eV (under 2%), and by at most 0.05 eV but for two reaction energies (0.13 and 0.28 eV), whose searches probably found different products. The other 2 weren't compared. RPBE has no dispersion term, so can put a state that dispersion binds, as it does a large adsorbed molecule, far too high. The methods' agreement is therefore also counted without it. A value “on a cluster” is a hybrid's on the slab, corrected to the named method on a cluster that is cut from it, and so isn't independent of that hybrid's."}], "members": [{"member": "Br₂", "note": "Its own record lists a doubt. Earlier steps left its group in a pit, and the value includes the relief of any strain there. Its layer is crowded, and the value includes that strain or its relief.", "r²SCAN+rVV10": -2.97, "HSE06-D3(BJ)": -2.62, "rev-vdW-DF2": -2.59, "RPBE": -4.08}, {"member": "Cl₂", "note": "Its own record lists a doubt. Earlier steps left its group in a pit, and the value includes the relief of any strain there. Its layer is crowded, and the value includes that strain or its relief.", "r²SCAN+rVV10": -3.69, "HSE06-D3(BJ)": -3.28, "rev-vdW-DF2": -3.16, "RPBE": -4.78}, {"member": "HBr", "note": "Its own record lists a doubt. Earlier steps left its group in a pit, and the value includes the relief of any strain there. Its layer is crowded, and the value includes that strain or its relief.", "r²SCAN+rVV10": -2.28, "HSE06-D3(BJ)": -1.93, "rev-vdW-DF2": -1.82, "RPBE": -3.93, "ωB97M-V on a cluster": -2.13}, {"member": "HCl", "note": "Its own record lists a doubt. Earlier steps left its group in a pit, and the value includes the relief of any strain there. Its layer is crowded, and the value includes that strain or its relief.", "r²SCAN+rVV10": -2.17, "HSE06-D3(BJ)": -1.79, "rev-vdW-DF2": -1.69, "RPBE": -3.8, "ωB97M-V on a cluster": -2.01}, {"member": "H₂O", "note": "Its own record lists a doubt. Earlier steps left its group in a pit, and the value includes the relief of any strain there. Its layer is crowded, and the value includes that strain or its relief.", "r²SCAN+rVV10": -1.83, "HSE06-D3(BJ)": -1.38, "rev-vdW-DF2": -1.33, "RPBE": -3.45}], "agreement": {"margin": 0.03, "all methods but RPBE and ωB97M-V on a cluster": {"on_each_member's_sign": {"agree": 5, "disagree": 0}, "on_each_pair's_order": {"agree": 10, "disagree": 0}}, "all methods": {"on_each_member's_sign": {"agree": 5, "disagree": 0}, "on_each_pair's_order": {"agree": 10, "disagree": 0}}, "HSE06-D3(BJ) against r²SCAN+rVV10": {"on_each_member's_sign": {"agree": 5, "disagree": 0}, "on_each_pair's_order": {"agree": 10, "disagree": 0}, "mean_difference": 0.388, "mean_absolute_difference_as_percent_of_the_mean_size": 15.0, "mean_absolute_difference_in_changes_between_members_as_percent_of_their_mean_size": 5.8}, "rev-vdW-DF2 against r²SCAN+rVV10": {"on_each_member's_sign": {"agree": 5, "disagree": 0}, "on_each_pair's_order": {"agree": 10, "disagree": 0}, "mean_difference": 0.47, "mean_absolute_difference_as_percent_of_the_mean_size": 18.2, "mean_absolute_difference_in_changes_between_members_as_percent_of_their_mean_size": 7.5}, "RPBE against r²SCAN+rVV10": {"on_each_member's_sign": {"agree": 5, "disagree": 0}, "on_each_pair's_order": {"agree": 10, "disagree": 0}, "mean_difference": -1.42, "mean_absolute_difference_as_percent_of_the_mean_size": 54.9, "mean_absolute_difference_in_changes_between_members_as_percent_of_their_mean_size": 36.3}, "ωB97M-V on a cluster against r²SCAN+rVV10": {"on_each_member's_sign": {"agree": 2, "disagree": 0}, "on_each_pair's_order": {"agree": 1, "disagree": 0}, "mean_difference": 0.155, "mean_absolute_difference_as_percent_of_the_mean_size": 7.0, "mean_absolute_difference_in_changes_between_members_as_percent_of_their_mean_size": 9.1}}}]}